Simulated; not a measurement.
{"formula": "NbSeBr", "space_group": "R3m", "property": "refractive index and optical absorption", "method": {"name": "r²SCAN by independent particles, moved to HSE06's gap, without excitons, local fields, phonons or spin–orbit coupling", "program": "dft", "known_error": "We have no test on magnets, and in our tests on 54 other crystals with direct gaps over 1.2 eV, it missed the refractive index measured below the gap by 3% on average."}, "notes": ["In a magnet one shift for all transitions is crude, and those within an ion's own shell, which colour many such crystals, are missing.", "The onsets share the error of HSE06's gap. In our one test on a magnet of a 4d or 5d metal HSE06's gap was about 2 eV wider than the measured one, and in 44 magnetic insulators of 3d metals it missed by 0.7 eV on average.", "Coordinates of k are in the reciprocal axes of the conventional cell.", "The remaining notes are on the crystal's structure and ground state.", "r²SCAN can choose the wrong magnetic order, or give one to a crystal that really has none."], "caution": "The crystal's structure or ground state is in some doubt; see the notes after the results.", "values": {"refractive_index_at_long_wavelengths": 2.97, "electronic_permittivity": 8.83, "refractive_index_at_589_nm": 2.94, "refractive_index_at_589_nm_by_polarisation": {"across c": 3.02, "along c": 2.87}, "birefringence_at_long_wavelengths": 0.126, "birefringence_at_589_nm": 0.148, "abbe_number": null, "onset_of_direct_absorption_at_1_per_μm_eV": 1.4, "onset_above_band_gap_eV": 0.28, "onset_of_direct_absorption_at_10_per_μm_eV": 1.66, "direct_absorption_at_589_nm_per_μm": 27, "efficiency_of_an_ideal_solar_cell_0.5_μm_thick_by_direct_absorption_percent": 24.7}, "structure": {"cell": {"a": 7.547, "c": 17.775}, "sites": [["Nb", "3a", 0, 0, 0], ["Nb", "9b", 0.1395, 0.8605, 0.8749], ["Se", "3a", 0, 0, 0.7753], ["Se", "9b", 0.1515, 0.8485, 0.6146], ["Br", "3a", 0, 0, 0.2792], ["Br", "9b", 0.1565, 0.8435, 0.1153]], "relaxed_in": "r²SCAN", "starting_structure": "a calculated one from the Materials Project"}, "ground_state": {"method": "r²SCAN", "program": "dft", "energy_above_hull_meV_per_atom": 4, "magnetic_order": "ferromagnetic", "kind_of_order_is_decided_in_this_method": false}, "notes_on_the_results": {"notes": ["Every transition is moved up by 0.53 eV, which makes the least direct gap 1.32 eV, as in HSE06. The band gap in HSE06 is 1.11 eV, and without a phonon or the flip of a spin nothing is absorbed between the two.", "The transition across r²SCAN's least direct gap, at the zone-boundary point k = (0, 0.5, 1), is forbidden or nearly so: its Kane energy 2|p|²/m is under 0.01 eV. The first transition at that point whose mean Kane energy is 1 eV or more lies 2.33 eV higher.", "The polarisations' onsets lie close together: their spread, from where one reaches 1 per μm to where all do, is 0.02 eV.", "Up to 8 eV, the mean ε₂, smoothed by 0.1 eV, has 5 peaks, of which the lowest in energy and the most prominent are 6.0 at 2.1 eV, 8.3 at 3.5 eV, 8.4 at 4.3 eV and 10 at 6.2 eV.", "Light of 589 nm lies above the direct gap, so the index there is the real part of a complex one, which we haven't tested and which can change fast with the wavelength. The mean index doesn't rise from 656 nm to 486, where it is 3.64 and 3.03, so it has no Abbe number.", "Sunlight (AM1.5G) offers 44.0 mA/cm² above the band gap of 1.11 eV, of which a film 500 nm thick on a mirror, with no reflection at its front, absorbs 33.0 by direct transitions. With only the radiative loss of a perfect absorber with that gap, a film's efficiency would be 24.7%.", "The remaining notes are on the crystal's structure and ground state.", "The crystal's relaxation began in space group F-43m with 12 atoms in the primitive cell, and didn't keep that symmetry.", "The magnetic order is undecided, since the lowest states are too close to rank with confidence.", "Without a U, the gap in r²SCAN of a compound with moments on an open d shell can be several times too narrow."]}, "run_times": {"this_property": ["HSE06 single point with band energies (12 atoms, 3×3×3 k-mesh, bands at 3 k-points, spin-polarised): 39 s on 16 vCPUs (AMD EPYC).", "r²SCAN single point with independent-particle optics (12 atoms, 5×5×5 k-mesh, 147 bands, k·p interpolation between the k-points, spin-polarised): 2.6 min on 4 vCPUs (Intel Xeon).", "r²SCAN single point with independent-particle optics (12 atoms, 5×5×5 k-mesh, 1 k-point for the optics, 39 empty bands, spin-polarised): 2.6 min on 4 vCPUs (Intel Xeon).", "Together these used 31 vCPU-minutes."]}}